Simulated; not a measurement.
{"material": "amorphous SiO₂/largely crystalline HfO₂ with an oxide layer of 75% Na and 25% Li", "family": "dipole layers between amorphous silica and largely crystalline hafnia", "design": {"dopant": "Li", "codopant": "Na", "share": 75}, "added_cations_1e14_per_cm2": {"Li": 1.81, "Na": 5.44}, "method": "Learned potentials made this structure. NEP89 quenched the two films, and PET-MAD relaxed them, and then, with every mass set to 25 u, melted the middle of the stack at 5000 K, held it at 3200 K for 4.5 ps, cooled it to 1400 K in 9 ps and then to 100 K, and relaxed it. r²SCAN at 500 eV (PAW, Γ point, dipole correction) then relaxed it for up to 12 steps, towards 0.12 eV/Å. Atoms tagged 0 stayed where the potentials put them, and those tagged 2 moved as one body. The undoped stacks' and crystalline oxides' values were calculated beforehand in the DFT code, with the same PAW files. A threshold shift is the vacuum step of a blank, which is the same stack with a layer of HfO₂, less this stack's.", "check_against_measurements": "This method missed its check: for six elements, differences between mean shifts were 0.32 V off, where 0.25 was allowed and predicting no change gives 0.44. That supports a large change's direction, and not its size. The other quantities are unchecked. No measured shift was compared for Li. No measured shift was compared for Na.", "limits": "There is no silicon channel, gate metal or fixed charge, and the layer was put at the interface by hand. The potentials have no explicit long-range electrostatics. PET-MAD's energies favour large dipoles more than r²SCAN's do, so it probably exaggerates differences between layers. The slab's free faces can set its gap. The melt's height is fixed by an assumed volume for each oxide, which the added thickness mostly repeats.", "note": "This is one small glass. Its step scatters from glass to glass by 0.6 to 1.2 V, depending on the layer, so only the mean of many is a prediction. A state's shares are as the DFT code divides it among the atoms, and another division would give other shares.", "zero_of_the_shifts": "The blank only adds HfO₂ to HfO₂, which should shift nothing, yet its vacuum step lies 0.26 ± 0.05 V from that of the stack with no layer, for an unknown cause. So the zero of these shifts is unsure by about that much, and those from the blank were mostly more negative than the measured ones.", "threshold_shift_of_all_cells_V": {"mean": -1.454, "standard_error": 0.088, "cells": 125, "mean_from_the_stack_with_no_layer": -1.189}, "r2SCAN": {"vacuum_step_hafnia_less_silica_eV": 0.714, "slab_gap_eV": 3.299, "highest_filled_state_shares": {"Si": 0.0, "O": 0.92, "Hf": 0.05, "Li": 0.01, "Na": 0.02}, "lowest_empty_state_shares": {"Si": 0.27, "O": 0.68, "Hf": 0.0, "Li": 0.0, "Na": 0.05}, "threshold_shift_V": -2.579, "largest_force_left_eV_per_angstrom": 0.09, "dopants": {"Li": {"effective_coordination_number": 3.34, "oxygen_bond_angstrom": 2.004, "share_of_its_oxygens_on_Si": 0.14, "share_of_its_oxygens_on_Hf": 1.0}, "Na": {"effective_coordination_number": 4.01, "oxygen_bond_angstrom": 2.378, "share_of_its_oxygens_on_Si": 0.5, "share_of_its_oxygens_on_Hf": 0.6}}, "Si_O_Si_bridges": 45, "oxygens_on_one_Si": 6, "O_O_bonds": 0}, "structure_from_the_learned_potentials": {"cell_angstrom": [10.5, 10.5, 28.0], "elements": "Si O O O O Si O Si O O O O O O O O Si O O O O Si Si O Si Si Si Si O O O O O O O O O Si O O O Si Si O O O Si O Si Si Si Si O O Si O O O O O O O Si Si O O Si Si O Si O O O O O O O Hf O O O O O O Hf Hf Hf Hf Hf Hf Hf O O Hf Hf Hf Hf Hf Hf Hf Hf Hf Hf O O O O O Hf O O O Hf O O Hf O O O O O O O O O O O O O Hf O O Hf O O O O O Hf O O O O O Li Na O O Na O O Li Na Na Na Na", "tags": "000001100110010111111111100010001000000110111110011101001001010011111110221112121112121112222121111112212212211121221112221222122211222211122112111111111111", "positions_angstrom": [[9.438, 1.567, 7.39], [3.667, 6.087, 7.549], [10.252, 8.343, 5.769], [7.912, 2.169, 7.543], [0.241, 3.894, 8.671], [1.082, 8.185, 11.797], [4.053, 0.912, 17.385], [0.986, 3.529, 7.297], [6.335, 0.138, 7.304], [6.589, 5.515, 11.499], [4.551, 10.326, 10.473], [3.45, 8.221, 9.072], [4.907, 9.695, 5.412], [1.596, 2.308, 10.451], [9.073, 8.654, 8.269], [0.912, 4.554, 13.724], [1.34, 5.108, 12.317], [6.168, 1.305, 11.896], [2.706, 4.229, 11.916], [4.444, 10.005, 13.056], [2.591, 8.823, 11.593], [6.341, 6.978, 10.796], [7.242, 1.635, 13.085], [1.468, 6.756, 12.453], [9.959, 4.846, 9.746], [6.342, 1.71, 7.659], [2.511, 9.424, 8.482], [1.383, 8.343, 5.973], [0.16, 9.06, 12.864], [2.467, 2.821, 7.42], [5.47, 8.047, 7.353], [5.261, 2.635, 6.843], [0.499, 5.077, 10.932], [9.355, 0.16, 6.609], [1.267, 4.969, 6.623], [10.402, 2.577, 6.534], [9.43, 6.233, 9.009], [3.481, 10.419, 5.824], [10.253, 1.352, 8.784], [1.743, 10.334, 9.545], [5.481, 6.492, 9.448], [2.72, 5.62, 6.303], [3.457, 0.62, 13.848], [8.645, 4.257, 10.527], [6.003, 1.815, 9.252], [5.292, 7.994, 11.544], [2.755, 2.651, 11.531], [7.583, 8.795, 6.024], [6.082, 9.27, 6.489], [5.251, 1.286, 10.602], [4.188, 9.223, 11.659], [9.214, 7.718, 9.591], [2.229, 6.995, 5.539], [10.394, 0.585, 11.306], [9.071, 9.065, 6.68], [2.196, 9.582, 5.254], [10.483, 0.685, 14.158], [1.453, 8.596, 7.579], [3.56, 4.339, 5.636], [7.76, 7.712, 10.407], [3.37, 10.364, 7.464], [0.039, 8.093, 10.505], [4.518, 7.212, 8.361], [3.714, 2.834, 6.323], [8.328, 0.39, 12.81], [8.654, 5.587, 13.094], [9.94, 0.104, 12.785], [7.997, 4.656, 12.024], [2.687, 1.531, 12.688], [0.734, 1.017, 10.013], [4.178, 2.506, 10.749], [3.457, 1.497, 5.393], [0.297, 9.857, 20.72], [3.802, 2.083, 20.928], [2.046, 5.794, 18.825], [2.058, 0.718, 19.027], [6.698, 1.035, 17.545], [7.3, 0.611, 22.308], [5.504, 3.45, 19.133], [7.296, 9.857, 20.721], [0.008, 6.192, 17.347], [7.648, 6.192, 17.239], [3.818, 3.394, 16.936], [5.548, 7.018, 22.739], [7.082, 4.617, 18.469], [3.8, 0.609, 22.307], [0.688, 9.52, 15.35], [7.404, 10.052, 18.612], [2.02, 7.292, 17.409], [2.048, 8.448, 21.204], [9.049, 3.201, 21.224], [9.047, 4.575, 22.693], [2.05, 1.761, 22.744], [9.031, 7.665, 17.156], [5.549, 8.448, 21.204], [0.331, 10.206, 18.642], [2.278, 2.039, 17.467], [5.508, 2.09, 16.333], [5.497, 7.438, 17.15], [3.854, 4.745, 18.529], [3.703, 9.913, 18.637], [7.298, 5.867, 22.318], [3.798, 5.868, 22.318], [5.535, 8.989, 19.046], [9.048, 7.017, 22.739], [5.547, 9.822, 22.671], [4.176, 1.679, 14.784], [2.046, 4.575, 22.693], [5.55, 3.2, 21.225], [5.619, 7.37, 15.26], [7.229, 8.78, 17.078], [3.748, 8.612, 17.102], [0.298, 5.867, 22.317], [1.712, 7.7, 15.415], [3.797, 4.608, 20.739], [0.3, 0.611, 22.307], [2.508, 10.095, 14.616], [9.029, 8.622, 19.038], [6.768, 3.64, 16.731], [0.298, 4.609, 20.737], [5.548, 4.576, 22.692], [7.299, 4.61, 20.738], [2.088, 8.625, 19.079], [0.299, 2.086, 20.928], [9.052, 9.82, 22.672], [2.047, 7.017, 22.737], [9.357, 8.412, 15.317], [3.799, 7.331, 20.922], [0.298, 7.331, 20.92], [9.049, 8.446, 21.204], [0.942, 0.601, 16.742], [8.993, 3.769, 18.891], [2.051, 3.2, 21.224], [9.05, 1.76, 22.746], [7.298, 7.33, 20.921], [7.301, 2.085, 20.929], [9.128, 0.695, 18.577], [0.854, 3.439, 16.869], [0.416, 4.548, 18.472], [5.552, 1.76, 22.746], [2.05, 9.822, 22.672], [5.52, 5.971, 18.661], [0.38, 8.754, 17.276], [3.794, 9.856, 20.719], [3.563, 8.362, 15.085], [5.456, 4.205, 9.875], [3.67, 6.104, 16.942], [6.78, 1.553, 14.61], [10.493, 2.847, 14.824], [7.684, 3.174, 12.686], [2.12, 3.321, 19.086], [8.365, 2.14, 17.71], [10.33, 6.518, 14.324], [2.685, 4.716, 15.286], [7.122, 9.19, 14.746], [7.073, 5.531, 14.969]]}, "structure_after_r2SCAN": {"cell_angstrom": [10.5, 10.5, 28.0], "elements": "Si O O O O Si O Si O O O O O O O O Si O O O O Si Si O Si Si Si Si O O O O O O O O O Si O O O Si Si O O O Si O Si Si Si Si O O Si O O O O O O O Si Si O O Si Si O Si O O O O O O O Hf O O O O O O Hf Hf Hf Hf Hf Hf Hf O O Hf Hf Hf Hf Hf Hf Hf Hf Hf Hf O O O O O Hf O O O Hf O O Hf O O O O O O O O O O O O O Hf O O Hf O O O O O Hf O O O O O Li Na O O Na O O Li Na Na Na Na", "tags": "000001100110010111111111100010001000000110111110011101001001010011111110221112121112121112222121111112212212211121221112221222122211222211122112111111111111", "positions_angstrom": [[9.438, 1.567, 7.39], [3.667, 6.087, 7.549], [10.252, 8.343, 5.769], [7.912, 2.169, 7.543], [0.241, 3.894, 8.671], [1.106, 8.231, 11.762], [4.066, 1.101, 17.24], [0.986, 3.529, 7.297], [6.335, 0.138, 7.304], [6.603, 5.553, 11.498], [4.556, 10.369, 10.431], [3.45, 8.221, 9.072], [4.907, 9.695, 5.412], [1.619, 2.36, 10.366], [9.073, 8.654, 8.269], [0.938, 4.592, 13.674], [1.354, 5.154, 12.273], [6.149, 1.398, 11.87], [2.721, 4.298, 11.828], [4.483, 10.085, 13.006], [2.616, 8.868, 11.557], [6.352, 7.012, 10.792], [7.252, 1.68, 13.045], [1.486, 6.796, 12.388], [9.95, 4.846, 9.737], [6.342, 1.71, 7.659], [2.511, 9.424, 8.482], [1.383, 8.343, 5.973], [0.182, 9.133, 12.791], [2.467, 2.821, 7.42], [5.47, 8.047, 7.353], [5.261, 2.635, 6.843], [0.489, 5.092, 10.908], [9.355, 0.16, 6.609], [1.267, 4.969, 6.623], [10.402, 2.577, 6.534], [9.43, 6.233, 9.009], [3.481, 10.419, 5.824], [10.253, 1.352, 8.784], [1.752, 10.352, 9.528], [5.493, 6.506, 9.443], [2.72, 5.62, 6.303], [3.503, 0.739, 13.763], [8.624, 4.262, 10.492], [6.034, 1.821, 9.24], [5.306, 8.046, 11.507], [2.775, 2.724, 11.441], [7.583, 8.795, 6.024], [6.082, 9.27, 6.489], [5.245, 1.332, 10.579], [4.206, 9.277, 11.635], [9.227, 7.721, 9.591], [2.229, 6.995, 5.539], [10.398, 0.653, 11.26], [9.071, 9.065, 6.68], [2.196, 9.582, 5.254], [10.46, 0.794, 14.052], [1.453, 8.596, 7.579], [3.56, 4.339, 5.636], [7.773, 7.734, 10.397], [3.37, 10.364, 7.464], [0.061, 8.119, 10.466], [4.518, 7.212, 8.361], [3.714, 2.834, 6.323], [8.307, 0.419, 12.704], [8.719, 5.636, 13.023], [9.921, 0.153, 12.714], [8.017, 4.689, 12.003], [2.717, 1.578, 12.565], [0.763, 1.054, 9.989], [4.19, 2.574, 10.646], [3.457, 1.497, 5.393], [0.314, 10.07, 20.562], [3.818, 2.297, 20.77], [2.052, 5.993, 18.684], [2.074, 0.918, 18.883], [6.7, 1.263, 17.475], [7.317, 0.824, 22.151], [5.513, 3.645, 18.959], [7.312, 10.07, 20.564], [0.01, 6.374, 17.194], [7.655, 6.394, 17.116], [3.834, 3.578, 16.779], [5.564, 7.231, 22.582], [7.092, 4.811, 18.322], [3.816, 0.823, 22.15], [0.71, 9.663, 15.238], [7.426, 10.248, 18.47], [2.035, 7.471, 17.285], [2.065, 8.662, 21.047], [9.065, 3.415, 21.066], [9.063, 4.789, 22.536], [2.066, 1.974, 22.586], [9.038, 7.858, 17.018], [5.565, 8.661, 21.046], [0.352, 10.406, 18.495], [2.294, 2.229, 17.332], [5.52, 2.282, 16.24], [5.524, 7.636, 17.032], [3.865, 4.936, 18.386], [3.72, 10.103, 18.488], [7.314, 6.081, 22.161], [3.814, 6.081, 22.16], [5.554, 9.174, 18.879], [9.064, 7.23, 22.582], [5.563, 10.035, 22.514], [4.232, 1.843, 14.63], [2.063, 4.789, 22.535], [5.566, 3.413, 21.067], [5.63, 7.553, 15.136], [7.251, 8.993, 16.922], [3.761, 8.799, 16.952], [0.314, 6.08, 22.16], [1.727, 7.841, 15.274], [3.813, 4.821, 20.581], [0.316, 0.824, 22.15], [2.534, 10.241, 14.522], [9.047, 8.819, 18.884], [6.778, 3.852, 16.559], [0.314, 4.822, 20.58], [5.564, 4.789, 22.535], [7.315, 4.823, 20.58], [2.104, 8.829, 18.925], [0.315, 2.299, 20.771], [9.068, 10.034, 22.515], [2.064, 7.23, 22.58], [9.374, 8.57, 15.171], [3.815, 7.545, 20.765], [0.314, 7.544, 20.763], [9.065, 8.66, 21.047], [0.974, 0.79, 16.588], [9.002, 3.964, 18.732], [2.067, 3.413, 21.066], [9.066, 1.973, 22.588], [7.314, 7.544, 20.764], [7.317, 2.299, 20.772], [9.154, 0.884, 18.405], [0.884, 3.639, 16.729], [0.427, 4.742, 18.326], [5.568, 1.974, 22.589], [2.066, 10.036, 22.515], [5.531, 6.168, 18.523], [0.398, 8.932, 17.139], [3.81, 10.069, 20.562], [3.596, 8.49, 14.99], [5.583, 4.216, 9.893], [3.683, 6.29, 16.808], [6.824, 1.572, 14.569], [10.483, 2.911, 14.794], [7.705, 3.216, 12.659], [2.141, 3.526, 18.934], [8.366, 2.345, 17.606], [10.364, 6.563, 14.342], [2.681, 4.883, 15.211], [7.14, 9.376, 14.65], [7.068, 5.678, 14.904]]}, "run_times": ["melt and quench of 2 cells with the learned potential PET-MAD, 64 runs (156 atoms): 2,071 to 7,393 s each on 4 vCPUs (AMD EPYC, Intel Xeon).", "r²SCAN relaxation, 126 runs (156 atoms): 105 to 1,042 s each on 16 vCPUs (AMD EPYC, Intel Xeon).", "HSE06 single point, 4 runs (156 atoms): 309 to 415 s each on 16 vCPUs (AMD EPYC)."]}